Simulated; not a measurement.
{"formula": "Se", "space_group": "P3_221", "property": "permittivity and refractive index", "units": {}, "notes": ["The starting structure is a measured one from the Crystallography Open Database, with 3 atoms in the primitive cell.", "A method without structure_from relaxed the crystal itself. Its time sums all of its runs on this crystal, with any search of magnetic orders. A method with structure_from starts from that ground state, whose runs its time leaves out, and so does one with relaxed_again_from, which then relaxes the crystal by its own method. Runs on elements and free atoms, which many crystals share, are mostly left out too. Machines differ, so like runs' times can differ severalfold. K-points are counted before symmetry."], "caution": "Some of these results are doubtful; see the notes after them.", "calculated": {"GGAs": [{"method": "BLYP", "program": "our DFT code", "structure_from": "BLYP", "calculation": "the dielectric response", "qualified_as": {"refractive index": "of the electrons alone, at long wavelengths", "birefringence": "of the electrons alone, at long wavelengths; in size"}, "caution": "Some of these results are doubtful; see the notes after them.", "values": {"static permittivity": 2.17, "electronic permittivity": 2.16, "refractive index": 1.47, "birefringence": 0.723}, "details": {"static permittivity": "a mean over directions, with 1.42 along a and 3.66 along c of the calculated P3_221 cell", "electronic permittivity": "a mean over directions, with 1.41 along a and 3.66 along c of the calculated P3_221 cell", "refractive index": "a mean over directions, with 1.19 along a and 1.91 along c of the calculated P3_221 cell"}, "vCPU_hours": 0.61, "longest_run": "Our DFT code, BLYP DFPT Γ-point phonons, permittivity and Born charges with their ground state (3 atoms, 45 k-points, 800-point k-mesh for the field's response in a reduced basis): 2.3 min on 16 vCPUs (Intel Xeon)", "notes_on_the_results": {"notes": ["The lowest frequency is too near zero to tell whether the crystal would distort, since for such a vibration a real one under 20 cm⁻¹ can't be told from an imaginary one."]}}, {"method": "PBE", "program": "our DFT code", "structure_from": "PBE", "calculation": "the dielectric response", "qualified_as": {"refractive index": "of the electrons alone, at long wavelengths", "birefringence": "of the electrons alone, at long wavelengths; in size"}, "caution": "Some of these results are doubtful; see the notes after them.", "values": {"static permittivity": 10.3, "electronic permittivity": 9.51, "refractive index": 3.08, "birefringence": 0.813}, "details": {"static permittivity": "a mean over directions, with 8.37 along a and 14.3 along c of the calculated P3_221 cell", "electronic permittivity": "a mean over directions, with 7.78 along a and 13 along c of the calculated P3_221 cell", "refractive index": "a mean over directions, with 2.79 along a and 3.6 along c of the calculated P3_221 cell"}, "vCPU_hours": 0.14, "longest_run": "Our DFT code, PBE DFPT Γ-point phonons, permittivity and Born charges with their ground state (3 atoms, 288 k-points, 1,120-point non-uniform k-mesh for the field's response in a reduced basis): 2.1 min on 4 vCPUs (Intel Xeon)", "notes_on_the_results": {"notes": ["In PBE, whose gaps are usually too narrow, the least direct gap is only 1.22 eV, so the index and the figures that follow from it may be too large."]}}, {"method": "PBEsol", "program": "our DFT code", "structure_from": "PBEsol", "calculation": "the dielectric response", "qualified_as": {"refractive index": "of the electrons alone, at long wavelengths", "birefringence": "of the electrons alone, at long wavelengths; in size"}, "caution": "Some of these results are doubtful; see the notes after them.", "values": {"static permittivity": 28.0, "electronic permittivity": 23.4, "refractive index": 4.84, "birefringence": 1.01}, "details": {"static permittivity": "a mean over directions, with 24.7 along a and 34.5 along c of the calculated P3_221 cell", "electronic permittivity": "a mean over directions, with 20.1 along a and 30.2 along c of the calculated P3_221 cell", "refractive index": "a mean over directions, with 4.48 along a and 5.49 along c of the calculated P3_221 cell"}, "vCPU_hours": 0.21, "longest_run": "Our DFT code, PBEsol DFPT Γ-point phonons, permittivity and Born charges with their ground state (3 atoms, 486 k-points, 3,240-point non-uniform k-mesh for the field's response in a reduced basis): 3.1 min on 4 vCPUs (Intel Xeon)", "notes_on_the_results": {"notes": ["In PBEsol, whose gaps are usually too narrow, the least direct gap is only 0.45 eV, so the index and the figures that follow from it may be too large."]}}, {"method": "revPBE", "program": "our DFT code", "structure_from": "revPBE", "calculation": "the dielectric response", "qualified_as": {"refractive index": "of the electrons alone, at long wavelengths", "birefringence": "of the electrons alone, at long wavelengths; in size"}, "caution": "Some of these results are doubtful; see the notes after them.", "values": {"static permittivity": 3.14, "electronic permittivity": 3.13, "refractive index": 1.77, "birefringence": 0.963}, "details": {"static permittivity": "a mean over directions, with 1.94 along a and 5.53 along c of the calculated P3_221 cell", "electronic permittivity": "a mean over directions, with 1.93 along a and 5.53 along c of the calculated P3_221 cell", "refractive index": "a mean over directions, with 1.39 along a and 2.35 along c of the calculated P3_221 cell"}, "vCPU_hours": 0.11, "longest_run": "Our DFT code, revPBE DFPT Γ-point phonons, permittivity and Born charges with their ground state (3 atoms, 96 k-points, 288-point k-mesh for the field's response in a reduced basis): 97 s on 4 vCPUs (Intel Xeon)", "notes_on_the_results": {"notes": ["The lowest frequency is too near zero to tell whether the crystal would distort, since for such a vibration a real one under 20 cm⁻¹ can't be told from an imaginary one."]}}, {"method": "RPBE", "program": "our DFT code", "structure_from": "RPBE", "calculation": "the dielectric response", "qualified_as": {"refractive index": "of the electrons alone, at long wavelengths", "birefringence": "of the electrons alone, at long wavelengths; in size"}, "caution": "Some of these results are doubtful; see the notes after them.", "values": {"static permittivity": 3.61, "electronic permittivity": 3.6, "refractive index": 1.9, "birefringence": 1.02}, "details": {"static permittivity": "a mean over directions, with 2.25 along a and 6.34 along c of the calculated P3_221 cell", "electronic permittivity": "a mean over directions, with 2.24 along a and 6.33 along c of the calculated P3_221 cell", "refractive index": "a mean over directions, with 1.5 along a and 2.52 along c of the calculated P3_221 cell"}, "vCPU_hours": 0.12, "longest_run": "Our DFT code, RPBE DFPT Γ-point phonons, permittivity and Born charges with their ground state (3 atoms, 150 k-points, 288-point k-mesh for the field's response in a reduced basis): 1.8 min on 4 vCPUs (Intel Xeon)"}], "GGAs with dispersion forces": [{"method": "PBE+D3", "program": "our DFT code", "structure_from": "PBE+D3", "calculation": "the dielectric response", "qualified_as": {"refractive index": "of the electrons alone, at long wavelengths", "birefringence": "of the electrons alone, at long wavelengths; in size"}, "caution": "Some of these results are doubtful; see the notes after them.", "values": {"static permittivity": 25.4, "electronic permittivity": 21.3, "refractive index": 4.62, "birefringence": 0.984}, "details": {"static permittivity": "a mean over directions, with 22.3 along a and 31.6 along c of the calculated P3_221 cell", "electronic permittivity": "a mean over directions, with 18.2 along a and 27.5 along c of the calculated P3_221 cell", "refractive index": "a mean over directions, with 4.26 along a and 5.25 along c of the calculated P3_221 cell"}, "vCPU_hours": 0.11, "longest_run": "Our DFT code, PBE+D3 DFPT Γ-point phonons, permittivity and Born charges with their ground state (3 atoms, 486 k-points, 1,152-point non-uniform k-mesh for the field's response in a reduced basis): 1.7 min on 4 vCPUs (Intel Xeon)", "notes_on_the_results": {"notes": ["In PBE+D3, whose gaps are usually too narrow, the least direct gap is only 0.54 eV, so the index and the figures that follow from it may be too large."]}}, {"method": "revPBE+D3", "program": "our DFT code", "structure_from": "revPBE+D3", "calculation": "the dielectric response", "qualified_as": {"refractive index": "of the electrons alone, at long wavelengths", "birefringence": "of the electrons alone, at long wavelengths; in size"}, "caution": "Some of these results are doubtful; see the notes after them.", "values": {"static permittivity": 33.2, "electronic permittivity": 27.1, "refractive index": 5.21, "birefringence": 1.16}, "details": {"static permittivity": "a mean over directions, with 29.2 along a and 41.1 along c of the calculated P3_221 cell", "electronic permittivity": "a mean over directions, with 23 along a and 35.4 along c of the calculated P3_221 cell", "refractive index": "a mean over directions, with 4.79 along a and 5.95 along c of the calculated P3_221 cell"}, "vCPU_hours": 0.17, "longest_run": "Our DFT code, revPBE+D3 DFPT Γ-point phonons, permittivity and Born charges with their ground state (3 atoms, 700 k-points, 1,960-point non-uniform k-mesh for the field's response in a reduced basis): 2.6 min on 4 vCPUs (Intel Xeon)", "notes_on_the_results": {"notes": ["In revPBE+D3, whose gaps are usually too narrow, the least direct gap is only 0.38 eV, so the index and the figures that follow from it may be too large."]}}], "meta-GGAs": [{"method": "r²SCAN", "program": "our DFT code", "structure_from": "r²SCAN+rVV10", "calculation": "the dielectric response", "qualified_as": {"refractive index": "of the electrons alone, at long wavelengths", "birefringence": "of the electrons alone, at long wavelengths; in size"}, "caution": "Some of these results are doubtful; see the notes after them.", "values": {"electronic permittivity": 10.7, "refractive index": 3.28, "birefringence": 0.777}, "details": {"electronic permittivity": "a mean over directions, with 8.98 along a and 14.2 along c of the calculated P3_221 cell", "refractive index": "a mean over directions, with 3 along a and 3.77 along c of the calculated P3_221 cell"}, "vCPU_hours": 0.42, "longest_run": "Our DFT code, r²SCAN DFPT permittivity and Born charges with their ground state (3 atoms, 288 k-points, 1,920-point non-uniform k-mesh for the field's response in a reduced basis): 75 s on 16 vCPUs (AMD EPYC)", "time_is_shared_with": ["r²SCAN+rVV10"], "notes_on_the_results": {"notes": ["In r²SCAN, whose gaps are usually too narrow, the least direct gap is only 1.20 eV, so the index and the figures that follow from it may be too large."]}}, {"method": "r²SCAN", "program": "our DFT code", "structure_from": "r²SCAN", "calculation": "the dielectric response", "qualified_as": {"refractive index": "of the electrons alone, at long wavelengths", "birefringence": "of the electrons alone, at long wavelengths; in size"}, "values": {"static permittivity": 8.74, "electronic permittivity": 8.18, "refractive index": 2.86, "birefringence": 0.769}, "details": {"static permittivity": "a mean over directions, with 7.07 along a and 12.1 along c of the calculated P3_221 cell", "electronic permittivity": "a mean over directions, with 6.66 along a and 11.2 along c of the calculated P3_221 cell", "refractive index": "a mean over directions, with 2.58 along a and 3.35 along c of the calculated P3_221 cell"}, "vCPU_hours": 0.47, "longest_run": "Our DFT code, r²SCAN DFPT Γ-point phonons, permittivity and Born charges with their ground state (3 atoms, 180 k-points, 2,048-point k-mesh for the field's response in a reduced basis): 7.0 min on 4 vCPUs (Intel Xeon)"}, {"method": "r²SCAN", "program": "our DFT code", "structure_from": "r²SCAN+D4", "calculation": "the dielectric response", "qualified_as": {"refractive index": "of the electrons alone, at long wavelengths", "birefringence": "of the electrons alone, at long wavelengths; in size"}, "caution": "Some of these results are doubtful; see the notes after them.", "values": {"electronic permittivity": 9.76, "refractive index": 3.12, "birefringence": 0.763}, "details": {"electronic permittivity": "a mean over directions, with 8.11 along a and 13 along c of the calculated P3_221 cell", "refractive index": "a mean over directions, with 2.85 along a and 3.61 along c of the calculated P3_221 cell"}, "vCPU_hours": 0.36, "longest_run": "Our DFT code, r²SCAN DFPT permittivity and Born charges with their ground state (3 atoms, 288 k-points, 1,120-point non-uniform k-mesh for the field's response in a reduced basis): 4.7 min on 4 vCPUs (Intel Xeon)", "time_is_shared_with": ["r²SCAN+D4"], "notes_on_the_results": {"notes": ["In r²SCAN, whose gaps are usually too narrow, the least direct gap is only 1.34 eV, so the index and the figures that follow from it may be too large."]}}, {"method": "r²SCAN+D3", "program": "our DFT code", "structure_from": "r²SCAN+D3", "calculation": "the dielectric response", "qualified_as": {"refractive index": "of the electrons alone, at long wavelengths", "birefringence": "of the electrons alone, at long wavelengths; in size"}, "caution": "Some of these results are doubtful; see the notes after them.", "values": {"static permittivity": 11.2, "electronic permittivity": 10.2, "refractive index": 3.2, "birefringence": 0.766}, "details": {"static permittivity": "a mean over directions, with 9.4 along a and 14.9 along c of the calculated P3_221 cell", "electronic permittivity": "a mean over directions, with 8.54 along a and 13.6 along c of the calculated P3_221 cell", "refractive index": "a mean over directions, with 2.92 along a and 3.69 along c of the calculated P3_221 cell"}, "vCPU_hours": 0.43, "longest_run": "Our DFT code, r²SCAN+D3 DFPT Γ-point phonons, permittivity and Born charges with their ground state (3 atoms, 288 k-points, 1,120-point non-uniform k-mesh for the field's response in a reduced basis): 6.4 min on 4 vCPUs (Intel Xeon)", "notes_on_the_results": {"notes": ["In r²SCAN+D3, whose gaps are usually too narrow, the least direct gap is only 1.28 eV, so the index and the figures that follow from it may be too large."]}}, {"method": "r²SCAN+D4", "program": "our DFT code", "structure_from": "r²SCAN+D4", "calculation": "the dielectric response", "caution": "Some of these results are doubtful; see the notes after them.", "values": {"static permittivity": 10.7}, "details": {"static permittivity": "a mean over directions, with 8.87 along a and 14.2 along c of the calculated P3_221 cell"}, "vCPU_hours": 0.36, "longest_run": "Our DFT code, r²SCAN DFPT permittivity and Born charges with their ground state (3 atoms, 288 k-points, 1,120-point non-uniform k-mesh for the field's response in a reduced basis): 4.7 min on 4 vCPUs (Intel Xeon)", "time_is_shared_with": ["r²SCAN"], "notes_on_the_results": {"notes": ["In r²SCAN, whose gaps are usually too narrow, the least direct gap is only 1.34 eV, so the index and the figures that follow from it may be too large."]}}, {"method": "r²SCAN+rVV10", "program": "our DFT code", "structure_from": "r²SCAN+rVV10", "calculation": "the dielectric response", "caution": "Some of these results are doubtful; see the notes after them.", "values": {"static permittivity": 11.9}, "details": {"static permittivity": "a mean over directions, with 9.97 along a and 15.7 along c of the calculated P3_221 cell"}, "vCPU_hours": 0.42, "longest_run": "Our DFT code, r²SCAN DFPT permittivity and Born charges with their ground state (3 atoms, 288 k-points, 1,920-point non-uniform k-mesh for the field's response in a reduced basis): 75 s on 16 vCPUs (AMD EPYC)", "time_is_shared_with": ["r²SCAN"], "notes_on_the_results": {"notes": ["In r²SCAN, whose gaps are usually too narrow, the least direct gap is only 1.20 eV, so the index and the figures that follow from it may be too large."]}}, {"method": "r²SCAN+rVV10", "program": "VASP 6.6.1", "structure_from": "r²SCAN+rVV10", "calculation": "the dielectric response", "qualified_as": {"refractive index": "of the electrons alone, at long wavelengths", "birefringence": "of the electrons alone, at long wavelengths; in size"}, "notes": ["VASP calculated the response to a field from finite fields, and the vibrations at Γ from displacements in r²SCAN+rVV10, for the crystal as our DFT code relaxed it."], "values": {"static permittivity": 12.0, "electronic permittivity": 10.8, "refractive index": 3.29, "birefringence": 0.757}, "details": {"static permittivity": "a mean over directions, with 10.1 along a and 15.7 along c of the calculated P3_221 cell", "electronic permittivity": "a mean over directions, with 9.12 along a and 14.3 along c of the calculated P3_221 cell", "refractive index": "a mean over directions, with 3.02 along a and 3.78 along c of the calculated P3_221 cell"}}], "hybrid functionals": [{"method": "B3LYP", "program": "our DFT code", "structure_from": "B3LYP", "calculation": "the dielectric response", "qualified_as": {"refractive index": "of the electrons alone, at long wavelengths", "birefringence": "of the electrons alone, at long wavelengths; in size"}, "caution": "Some of these results are doubtful; see the notes after them.", "values": {"static permittivity": 4.21, "electronic permittivity": 4.18, "refractive index": 2.04, "birefringence": 0.869}, "details": {"static permittivity": "a mean over directions, with 2.95 along a and 6.74 along c of the calculated P3_221 cell", "electronic permittivity": "a mean over directions, with 2.93 along a and 6.66 along c of the calculated P3_221 cell", "refractive index": "a mean over directions, with 1.71 along a and 2.58 along c of the calculated P3_221 cell"}, "vCPU_hours": 2.6, "longest_run": "Our DFT code, r²SCAN DFPT permittivity and Born charges with their ground state (3 atoms, 150 k-points, 8×8×8 k-mesh for the field's response in a reduced basis): 4.0 min on 4 vCPUs (Intel Xeon)", "notes_on_the_results": {"notes": ["The field's k-mesh was a little too coarse. So the response is corrected by two thirds of the change that r²SCAN shows from that mesh to a converged one, since HSE06's electronic permittivity changed by about that share in our tests."]}}, {"method": "HSE06", "program": "our DFT code", "structure_from": "HSE06", "calculation": "the dielectric response", "qualified_as": {"refractive index": "of the electrons alone, at long wavelengths", "birefringence": "of the electrons alone, at long wavelengths; in size"}, "caution": "Some of these results are doubtful; see the notes after them.", "values": {"static permittivity": 5.49, "electronic permittivity": 5.34, "refractive index": 2.31, "birefringence": 0.756}, "details": {"static permittivity": "a mean over directions, with 4.22 along a and 8.05 along c of the calculated P3_221 cell", "electronic permittivity": "a mean over directions, with 4.13 along a and 7.77 along c of the calculated P3_221 cell", "refractive index": "a mean over directions, with 2.03 along a and 2.79 along c of the calculated P3_221 cell"}, "vCPU_hours": 1.7, "longest_run": "Our DFT code, HSE06 DFPT permittivity and Born charges with their ground state (3 atoms, 4×4×4 k-mesh, 6×6×6 k-mesh for the field's response in a reduced basis, 3×3×3 k-mesh for the exact exchange in that response): 3.7 min on 16 vCPUs (AMD EPYC)"}, {"method": "HSE06+D3", "program": "our DFT code", "structure_from": "HSE06+D3", "calculation": "the dielectric response", "qualified_as": {"refractive index": "of the electrons alone, at long wavelengths", "birefringence": "of the electrons alone, at long wavelengths; in size"}, "values": {"static permittivity": 11.5, "electronic permittivity": 10.3, "refractive index": 3.21, "birefringence": 0.733}, "details": {"static permittivity": "a mean over directions, with 9.85 along a and 14.9 along c of the calculated P3_221 cell", "electronic permittivity": "a mean over directions, with 8.7 along a and 13.6 along c of the calculated P3_221 cell", "refractive index": "a mean over directions, with 2.95 along a and 3.68 along c of the calculated P3_221 cell"}, "vCPU_hours": 3.3, "longest_run": "Our DFT code, HSE06 DFPT permittivity and Born charges with their ground state (3 atoms, 135 k-points, 1,280-point k-mesh for the field's response in a reduced basis, 3×3×3 k-mesh for the exact exchange in that response): 5.5 min on 16 vCPUs (AMD EPYC)"}, {"method": "HSEsol", "program": "our DFT code", "structure_from": "HSEsol", "calculation": "the dielectric response", "qualified_as": {"refractive index": "of the electrons alone, at long wavelengths", "birefringence": "of the electrons alone, at long wavelengths; in size"}, "values": {"static permittivity": 9.48, "electronic permittivity": 8.71, "refractive index": 2.95, "birefringence": 0.683}, "details": {"static permittivity": "a mean over directions, with 8.01 along a and 12.4 along c of the calculated P3_221 cell", "electronic permittivity": "a mean over directions, with 7.32 along a and 11.5 along c of the calculated P3_221 cell", "refractive index": "a mean over directions, with 2.71 along a and 3.39 along c of the calculated P3_221 cell"}, "vCPU_hours": 2.2, "longest_run": "Our DFT code, HSEsol DFPT permittivity and Born charges with their ground state (3 atoms, 5×5×5 k-mesh, 6×6×6 k-mesh for the field's response in a reduced basis, 3×3×3 k-mesh for the exact exchange in that response): 3.5 min on 16 vCPUs (AMD EPYC)"}, {"method": "PBE0", "program": "our DFT code", "structure_from": "PBE0", "calculation": "the dielectric response", "qualified_as": {"refractive index": "of the electrons alone, at long wavelengths", "birefringence": "of the electrons alone, at long wavelengths; in size"}, "caution": "Some of these results are doubtful; see the notes after them.", "values": {"static permittivity": 5.4, "electronic permittivity": 5.27, "refractive index": 2.29, "birefringence": 0.755}, "details": {"static permittivity": "a mean over directions, with 4.15 along a and 7.91 along c of the calculated P3_221 cell", "electronic permittivity": "a mean over directions, with 4.06 along a and 7.67 along c of the calculated P3_221 cell", "refractive index": "a mean over directions, with 2.02 along a and 2.77 along c of the calculated P3_221 cell"}, "vCPU_hours": 1.7, "longest_run": "Our DFT code, PBE0 DFPT Γ-point phonons with their ground state (3 atoms, 180 k-points): 2.8 min on 16 vCPUs (AMD EPYC)"}, {"method": "r²SCAN0", "program": "our DFT code", "structure_from": "r²SCAN0", "calculation": "the dielectric response", "qualified_as": {"refractive index": "of the electrons alone, at long wavelengths", "birefringence": "of the electrons alone, at long wavelengths; in size"}, "values": {"static permittivity": 5.82, "electronic permittivity": 5.64, "refractive index": 2.37, "birefringence": 0.716}, "details": {"static permittivity": "a mean over directions, with 4.59 along a and 8.29 along c of the calculated P3_221 cell", "electronic permittivity": "a mean over directions, with 4.46 along a and 7.99 along c of the calculated P3_221 cell", "refractive index": "a mean over directions, with 2.11 along a and 2.83 along c of the calculated P3_221 cell"}, "vCPU_hours": 2.0, "longest_run": "Our DFT code, r²SCAN0 DFPT Γ-point phonons with their ground state (3 atoms, 180 k-points): 3.3 min on 16 vCPUs (AMD EPYC)"}, {"method": "r²SCANh", "program": "our DFT code", "structure_from": "r²SCANh", "calculation": "the dielectric response", "qualified_as": {"refractive index": "of the electrons alone, at long wavelengths", "birefringence": "of the electrons alone, at long wavelengths; in size"}, "caution": "Some of these results are doubtful; see the notes after them.", "values": {"static permittivity": 7.14, "electronic permittivity": 6.8, "refractive index": 2.61, "birefringence": 0.751}, "details": {"static permittivity": "a mean over directions, with 5.69 along a and 10.1 along c of the calculated P3_221 cell", "electronic permittivity": "a mean over directions, with 5.45 along a and 9.52 along c of the calculated P3_221 cell", "refractive index": "a mean over directions, with 2.33 along a and 3.08 along c of the calculated P3_221 cell"}, "vCPU_hours": 2.1, "longest_run": "Our DFT code, r²SCAN DFPT permittivity and Born charges with their ground state (3 atoms, 180 k-points, 480-point k-mesh for the field's response in a reduced basis): 3.5 min on 4 vCPUs (Intel Xeon)", "notes_on_the_results": {"notes": ["The field's k-mesh was a little too coarse. So the response is corrected by two thirds of the change that r²SCAN shows from that mesh to a converged one, since HSE06's electronic permittivity changed by about that share in our tests."]}}]}, "without_a_value": [{"methods": ["the dielectric response, on LDA in our DFT code"], "why": "It ran, and gave no value of this that we count. Its report says: This tool's values are printed only as calculated, and are too unsure to count as results. In LDA the least direct gap is only 0.27 eV, which is under the limit that we set for relying on the response to a field."}], "notes_on_the_results": {"notes_on_several_methods": [{"methods": ["BLYP", "revPBE", "RPBE", "B3LYP"], "note": "Its relaxation moved far from the starting structure, so its bonding may differ from the real crystal's."}, {"methods": ["BLYP", "revPBE", "RPBE", "B3LYP", "HSE06", "PBE0"], "note": "Its layers, chains or molecules are all but unbound in this functional, so its volume probably depends on where the relaxation stopped."}, {"methods": ["PBE", "PBEsol", "revPBE", "RPBE", "PBE+D3", "revPBE+D3", "r²SCAN in our DFT code, on the structure from r²SCAN", "r²SCAN+D3"], "note": "The k-mesh may be coarse for the vibrations. It wasn't refined further, since a small error in their forces would change the static permittivity by under 4%."}]}}